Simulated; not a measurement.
{"formula": "AcPaSi2O8", "space_group": "I-4m2", "property": "relaxed structure and formation energy", "method": {"name": "r²SCAN", "program": "dft", "known_error": "On compounds of Pa to Cm in our tests, with or without rVV10, it missed over 50 measured formation enthalpies by 0.07 to 0.08 eV per atom and 147 volumes by 2.2% on average."}, "notes": ["A learned potential took the relaxation's first steps, and DFT finished it. No distortion of lower symmetry was looked for, except any that an order of spins or orbitals brings, so the crystal may be unstable against one.", "The values with spin–orbit coupling rest on a further run, with no atom moved. All the others leave it out. With Pa to Cm we haven't tested the coupling's effect on the formation energy against measurement, and it can differ much between functionals and between programs.", "The hull is built from a list of measured and predicted phases of these elements, in the same method. Most of those were relaxed by a learned potential and then loosely by DFT, which in a few left the potential's cell as it was.", "In our tests the cohesive energies of Th to Cm missed by up to 1 eV per atom.", "A label such as Si1 counts that element's sites, in the structure's order.", "Our list of phases has no other structure of this formula, so none was compared.", "Few compounds of Pa have been made, so a missing competing phase is likelier than usual.", "Actinium and protactinium have no stable isotopes, so this crystal is radioactive.", "Where empty 5f levels set the gap, that in r²SCAN can be far narrower than a hybrid functional's, and we haven't tested it against measurement.", "With spin–orbit coupling a gap in r²SCAN is usually too narrow, so it needn't be nearer the real one than the gap without."], "structure": {"cell": {"a": 7.207, "c": 6.28}, "sites": [["Ac", "2a", 0, 0, 0], ["Pa", "2c", 0, 0.5, 0.25], ["Si", "2b", 0, 0, 0.5], ["Si", "2d", 0, 0.5, 0.75], ["O", "8i", 0.1869, 0, 0.6528], ["O", "8i", 0.3346, 0, 0.0729]], "relaxed_in": "r²SCAN", "before_relaxation": {"source": "a calculated one from the Alexandria database", "space_group": "I-4m2", "cell": {"a": 7.252, "c": 6.319}, "sites": [["Ac", "2a", 0, 0, 0], ["Pa", "2c", 0, 0.5, 0.25], ["Si", "2b", 0, 0, 0.5], ["Si", "2d", 0, 0.5, 0.75], ["O", "8i", 0.187, 0, 0.6541], ["O", "8i", 0.3343, 0, 0.0719]]}}, "values": {"formation_energy_eV_per_atom": -3.412, "energy_above_hull_meV_per_atom": 75, "cohesive_energy_eV_per_atom": 6.91, "band_gap_eV": 2.95, "gap_is_direct": false, "least_direct_gap_eV": 2.97, "density_g_per_cm3": 6.54, "volume_Å3_per_atom": 13.59, "magnetic_order": "none", "formation_energy_with_spin_orbit_eV_per_atom": -3.418, "band_gap_with_spin_orbit_eV": 2.62, "least_direct_gap_with_spin_orbit_eV": 2.66, "dimensions_of_bonding": 3, "is_polar": false, "nearest_neighbours_Å": {"Si–O": 1.63, "Pa–O": 2.34, "Ac–O": 2.45}, "neighbours": {"Ac": "8 O (4 at 2.45 and 4 at 2.56 Å)", "Pa": "8 O (4 at 2.34 and 4 at 2.35 Å) [distorted PaO₈ triangular dodecahedron]", "Si1": "4 O at 1.65 Å [SiO₄ tetrahedron]", "Si2": "4 O at 1.63 Å [SiO₄ tetrahedron, angles 94 to 118°]", "O1": "1 Si at 1.65 Å, 1 Pa at 2.34 Å and 1 Ac at 2.56 Å", "O2": "1 Si at 1.63 Å, 1 Pa at 2.35 Å and 1 Ac at 2.45 Å"}, "shortest_distances_of_other_pairs_Å": {"Ac–Si": 3.14, "Pa–Si": 3.14, "Ac–Pa": 3.93, "Si–Si": 3.93}, "lowest_mixture_of_other_formulas": [{"formula": "Ac2Si2O7", "space_group": "P2_1/c", "share_of_atoms": 0.458, "formation_energy_eV_per_atom": -3.51, "structure_is_by_analogy": true}, {"formula": "Pa2O5", "space_group": "R-3m", "share_of_atoms": 0.292, "formation_energy_eV_per_atom": -3.848, "structure_is_from": "our own calculations"}, {"formula": "SiO2", "space_group": "P3_221", "share_of_atoms": 0.25, "formation_energy_eV_per_atom": -3.021, "structure_is_from": "the Materials Project"}], "energy_above_that_mixture_meV_per_atom": 75}, "notes_on_the_results": {"notes": ["Through its 8 O, Ac shares edges with 4 Pa and 2 Si, and corners with 4 Si. Through its 8 O, Pa shares edges with 4 Ac and 2 Si, and corners with 4 Si. Through its 4 O, Si1 shares edges with 2 Ac, and corners with 4 Pa. Through its 4 O, Si2 shares edges with 2 Pa, and corners with 4 Ac.", "The formation energy is relative to fcc Ac, tetragonal Pa, diamond Si and O₂ molecules.", "No moments survive from a start with parallel spins.", "The band gap is indirect, from the zone-boundary point k = (0.5, 0, 0.5) to the zone-boundary point k = (0.5, 0.5, 0.5). The least direct gap lies at the zone-boundary point k = (0.5, 0, 0.5). Here k is in the reciprocal axes of the conventional cell."]}, "run_times": {"relaxation_and_ground_state": ["The learned potential PET-MAD, first guess at the structure, which DFT may not use (12 atoms): 18 s on 4 vCPUs (AMD EPYC).", "r²SCAN single point, 3 runs (12 atoms): from 7 s (32 k-points) to 30 s (4×4×4 k-mesh, spin-polarised) on 4 vCPUs (Intel Xeon), summing to 57 s.", "r²SCAN relaxation (12 atoms, 4×4×4 k-mesh, 7 steps): 41 s on 4 vCPUs (Intel Xeon).", "r²SCAN single point with band energies, 3 runs (12 atoms, 4×4×4 k-mesh): from 12 s (bands at 17 k-points) to 22 s (bands at 60 k-points) on 4 vCPUs (Intel Xeon), summing to 48 s.", "r²SCAN+SOC single point with band energies (12 atoms, 32 k-points, bands at 11 k-points): 65 s on 4 vCPUs (Intel Xeon).", "r²SCAN+SOC single point with band energies (12 atoms, 32 k-points, with a search for the band edges over many further k-points): 2.5 min on 16 vCPUs (Intel Xeon).", "Together these used 56 vCPU-minutes."]}}